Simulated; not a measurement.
{"formula": "FeSe", "space_group": "P-1", "property": "sound speeds, the Debye temperature, and rough estimates of the thermal conductivity", "method": {"name": "Christoffel's equation for sound, starting from the crystal as relaxed in BEEF-vdW", "program": "VASP 6.6.1", "run_in": "BEEF-vdW", "by_quantity": ["Debye temperature, longitudinal speed of sound, transverse speed of sound: BEEF-vdW, from the elastic constants"], "in_general": "The elastic constants, from strained cells in the ground state's own method, give the speeds and the Debye temperature. Cahill's model gives the conductivity of a glass, and Slack's formula a rough one for the crystal, with no scattering calculated and the anharmonicity guessed from Poisson's ratio. In our test on 51 measured crystals, with r²SCAN's elastic constants, Slack's was typically off by a factor of 2.6, either way. The ground state's own program gives the stresses. Our own scripts fit the elastic constants to them, and apply the published formulas."}, "structure": {"cell": {"a": 3.843, "b": 6.194, "c": 7.601, "alpha": 89.7, "beta": 89.39, "gamma": 88.67}, "sites": [["Fe", "2i", 0.2328, 0.4885, 0.1184], ["Fe", "2i", 0.2506, 0.5049, 0.6326], ["Se", "2i", 0.24, 0.7322, 0.3719], ["Se", "2i", 0.2753, 0.7558, 0.8772]], "relaxed_in": "BEEF-vdW", "starting_structure": "a measured one from the Crystallography Open Database"}, "values": {"longitudinal_sound_speed_of_a_polycrystal_in_km/s": 2.47, "shear_sound_speed_of_a_polycrystal_in_km/s": 1.55, "Debye_mean_of_the_sound_speeds_in_km/s": 1.42, "highest_sound_speed_in_any_direction_in_km/s": 3.82, "lowest_sound_speed_in_any_direction_in_km/s": 0.91, "acoustic_impedance_of_a_polycrystal_in_MRayl": 12.2, "Debye_temperature_from_the_elastic_constants_in_K": 149, "least_lattice_thermal_conductivity_at_300_K_by_Cahill's_model_in_W/(m_K)": 0.38, "lattice_thermal_conductivity_at_300_K_by_Slack's_formula_in_W/(m_K)": 1.2}, "notes_on_the_results": {"notes": ["Sound, from the elastic constants by VASP's BEEF-vdW: in a polycrystal 2.47 km/s lengthwise and 1.55 in shear, from a bulk modulus of 14.5 GPa, a shear modulus of 11.8 GPa and a density of 4.95 g/cm³. Its acoustic impedance is 12.2 MRayl.", "The three waves' speeds in km/s are 3.50, 2.69 and 0.93 along a; 1.56, 0.95 and 0.91 along b; 3.41, 2.69 and 0.93 along c. Over all directions they range from 0.91 to 3.82.", "Debye temperature: 149 K, from a mean speed of 1.42 km/s, which is over the single crystal's directions and weights the slowest waves most.", "Cahill's model gives 0.38 W/(m K) at 300 K for the conductivity that its lattice would have as a glass, which is roughly the least that it could have.", "Slack's formula gives 1.2 W/(m K) at 300 K, for 8 atoms in the primitive cell and a Grüneisen parameter of 1.21, which is only guessed from Poisson's ratio, 0.18. No scattering of phonons was calculated."]}, "run_times": {"this_calculation": ["The learned potential PET-OMat, finite-difference Hessian to precondition DFT's relaxation, 13 runs (16 atoms): 14 to 24 s each on 4 vCPUs (Intel Xeon), summing to 3.8 min.", "VASP, BEEF-vdW relaxation in a fixed cell for the elastic constants, 13 runs (16 atoms, 448 k-points, spin-polarised): from 78 min (2 steps) to 6.1 h (7 steps) on 32 vCPUs, summing to 56 h.", "Together these used 1800 vCPU-hours."]}}